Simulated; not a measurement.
{"formula": "Y6PtAg5", "space_group": "Cmmm", "property": "plasma frequency and Fermi velocity", "method": {"name": "r²SCAN", "program": "The DFT code and BoltzTraP2 26.3.1", "known_error": "In our tests on 28 metals, its plasma frequencies missed the measured ones by 13% in the median and were mostly too high, most of all in the magnets Fe and FeSn, at 1.7 and 2.6 times the measured."}, "notes": ["BoltzTraP2 interpolated the bands from 2290 irreducible k-points. The sums over the Fermi surface are at 300 K, without spin–orbit coupling. The plasma frequency is Drude's, unscreened. All electrons are taken to have one mean free path λ, which isn't calculated. Correlations that make electrons heavier are left out."], "structure": {"cell": {"a": 5.073, "b": 15.251, "c": 7.223}, "sites": [["Y", "4k", 0, 0, 0.2393], ["Y", "8n", 0, 0.3387, 0.246], ["Pt", "2b", 0.5, 0, 0], ["Ag", "2c", 0.5, 0, 0.5], ["Ag", "4i", 0, 0.1753, 0], ["Ag", "4j", 0, 0.1664, 0.5]], "relaxed_in": "r²SCAN", "starting_structure": "a calculated one from the Alexandria database"}, "values": {"plasma_frequency_eV": 4.28, "rms_fermi_velocity_1e5_m_per_s": 5.32, "resistivity_times_mean_free_path_1e-16_ohm_m2": 15.0, "lowest_plasma_frequency_eV": 4.14, "highest_plasma_frequency_eV": 4.44, "resistivity_times_mean_free_path_along_best_axis_1e-16_ohm_m2": 14.4, "resistivity_times_mean_free_path_along_worst_axis_1e-16_ohm_m2": 15.7}, "ground_state": {"method": "r²SCAN", "program": "dft", "energy_above_hull_meV_per_atom": 5, "magnetic_order": "none"}, "notes_on_the_results": {"notes": ["The plasma frequency is 4.44 eV along c, 4.25 along a and 4.14 along b, with a root mean square of 4.28. On their own k-mesh, these sums have 0.58 states per eV and atom at the Fermi level.", "The resistivity times λ is 14.4 × 10⁻¹⁶ Ω m² along c, 14.9 along a and 15.7 along b, with a harmonic mean of 15.0."]}, "run_times": {"this_property": ["r²SCAN single point with band energies, 11 runs (12 atoms, 160 k-points): from 12 s (bands at 60 k-points) to 64 s (bands at 847 k-points) on 16 vCPUs, summing to 6.0 min.", "BoltzTraP2, band interpolation and Boltzmann transport, 5 runs (12 atoms, 10 bands): from 4 s (60 irreducible k-points) to 38 s (2,290 irreducible k-points) on 4 vCPUs (Intel Xeon), summing to 65 s.", "Together these used 1.7 vCPU-hours."]}}